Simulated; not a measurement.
{"material": "amorphous Zr₀.₆Sc₀.₄O₁.₈ on InAs", "family": "amorphous insulators on silicon, germanium and other cubic channels", "design": {"channel": "InAs", "host": "Zr", "guest": "Sc", "share": 0.4, "nitrogen": 0}, "what": "one cell of amorphous Zr₀.₆Sc₀.₄O₁.₈", "formula": "Sc14Zr21O63", "method": "Quenched from the melt with the learned potential PET-MAD, which also gave the vibrations, and relaxed with its cell in r²SCAN (our DFT code). The gap with vibrations is from one snapshot, so its difference from the gap at rest is noisy. A gap is at Γ. It passes over one filled level for every 20 anions, and up to as many empty ones that are spread over fewer than ten atoms. The optical permittivity is from r²SCAN in VASP.", "check_against_measurements": {"summary": "This method failed its check, against internal photoemission from one group on 12 channels and photoemission from seven groups on silicon. Between channels, a change in the insulator's conduction edge over the channel's valence edge was 0.68 eV off (root mean square), where 0.5 was allowed and predicting no change gives 0.70. A change of insulator was 0.69 eV off for electrons, against 0.64, and 0.87 for holes, against 0.92. Without silica, both were about twice as far off as predicting no change. Against internal photoemission, the conduction edges of insulators other than silica lay 0.5 eV too low on silicon, on average, and 0.5 eV too high on germanium. Barriers for holes were 0.7 eV too high on average, and Al₂O₃'s and HfO₂'s on silicon 0.9 to 2.3 eV too high. Nine of the alloy channels weren't compared, SiGe among them. The channel's gap, which the barrier for electrons subtracts, is unchecked, as are the density, the permittivity and the bonds.", "properties": {}}, "caveats": ["By our own rule, a cell is partly crystallised if its cations' strongest Bragg peak is over half a perfect crystal's. Glassy ones have 0.15 to 0.4 of it, and some lie between.", "The hybrid's gaps of these glasses can miss those of real films by about 2 eV either way. Silica's is 9.9 eV against a measured 8.9 (Afanas'ev and Stesmans, 2000)."], "quench_ps": 13.8, "partly_crystallised": false, "density_g_cm3": 4.425, "optical_permittivity_zz": 4.162, "gap_ev": {"r2scan": 4.222, "hse06": 5.314, "dielectric_dependent_pbe0": 5.989, "dielectric_dependent_pbe0_with_vibrations": 5.487}, "cations": {"Sc": {"anions_around": 5.714, "median_bond_angstrom": 2.088}, "Zr": {"anions_around": 6.143, "median_bond_angstrom": 2.11}}, "largest_force_left_ev_angstrom": 0.057, "structure_from_learned_potential": {"lattice_angstrom": [[11.041, 0.0, 0.0], [0.0, 11.041, 0.0], [0.0, 0.0, 11.041]], "sites_fractional": [["O", 0.4872, 0.2332, 0.5744], ["Zr", 0.4492, 0.637, 0.2907], ["O", 0.1123, 0.2275, 0.8474], ["O", 0.6104, 0.677, 0.1906], ["Zr", 0.8318, 0.7956, 0.9373], ["Zr", 0.1207, 0.3513, 0.9954], ["O", 0.4018, 0.4408, 0.024], ["Zr", 0.1609, 0.6375, 0.4419], ["O", 0.2891, 0.7399, 0.5143], ["O", 0.2194, 0.6984, 0.8137], ["Sc", 0.9211, 0.4138, 0.3302], ["O", 0.0358, 0.7062, 0.5877], ["O", 0.163, 0.4911, 0.5747], ["O", 0.8103, 0.0654, 0.3514], ["O", 0.1986, 0.9839, 0.9417], ["Sc", 0.1119, 0.8227, 0.891], ["Sc", 0.5671, 0.8514, 0.1395], ["Zr", 0.6745, 0.6088, 0.5262], ["O", 0.1725, 0.7451, 0.0403], ["Zr", 0.8419, 0.4955, 0.8456], ["O", 0.9596, 0.3208, 0.4787], ["O", 0.781, 0.8998, 0.7974], ["Zr", 0.5121, 0.3147, 0.9504], ["Sc", 0.0813, 0.6471, 0.1712], ["O", 0.7407, 0.8463, 0.0811], ["O", 0.3128, 0.3128, 0.3695], ["O", 0.2715, 0.5604, 0.3233], ["O", 0.7721, 0.5545, 0.3752], ["O", 0.9125, 0.6671, 0.1], ["Zr", 0.6102, 0.3362, 0.6651], ["O", 0.9808, 0.4552, 0.7359], ["O", 0.966, 0.6973, 0.8283], ["Sc", 0.1519, 0.3039, 0.4474], ["O", 0.5518, 0.7041, 0.6641], ["O", 0.2171, 0.2274, 0.6096], ["O", 0.1573, 0.7821, 0.2938], ["O", 0.4797, 0.4594, 0.2736], ["O", 0.7881, 0.0994, 0.109], ["O", 0.6226, 0.2562, 0.0815], ["Zr", 0.0988, 0.6002, 0.7198], ["Zr", 0.7858, 0.67, 0.2319], ["Sc", 0.2862, 0.8513, 0.1496], ["Sc", 0.4944, 0.3282, 0.4052], ["O", 0.5484, 0.7059, 0.4357], ["O", 0.4369, 0.923, 0.0331], ["O", 0.4996, 0.1782, 0.2957], ["Zr", 0.8164, 0.2673, 0.033], ["O", 0.2405, 0.2652, 0.1046], ["Zr", 0.7377, 0.085, 0.7548], ["Zr", 0.1459, 0.9502, 0.3887], ["O", 0.9649, 0.9134, 0.9961], ["O", 0.084, 0.3359, 0.2706], ["O", 0.7303, 0.639, 0.9019], ["O", 0.172, 0.5053, 0.092], ["O", 0.8185, 0.8243, 0.3094], ["O", 0.5467, 0.9543, 0.4958], ["O", 0.7199, 0.3738, 0.9015], ["Zr", 0.7166, 0.9226, 0.4371], ["Sc", 0.3057, 0.4081, 0.2117], ["O", 0.692, 0.2665, 0.41], ["O", 0.4506, 0.678, 0.9047], ["O", 0.0109, 0.5796, 0.3258], ["Sc", 0.4386, 0.0115, 0.3358], ["O", 0.7232, 0.5141, 0.6917], ["O", 0.9414, 0.4087, 0.982], ["O", 0.3842, 0.1928, 0.9144], ["O", 0.1201, 0.1344, 0.3943], ["Sc", 0.1356, 0.3427, 0.7141], ["Zr", 0.6765, 0.1709, 0.2499], ["O", 0.0099, 0.9276, 0.501], ["O", 0.8218, 0.3233, 0.2053], ["O", 0.0307, 0.9471, 0.7639], ["O", 0.5672, 0.4556, 0.5279], ["O", 0.2715, 0.021, 0.2343], ["Zr", 0.3701, 0.02, 0.8973], ["O", 0.016, 0.1895, 0.0586], ["Zr", 0.0261, 0.0745, 0.9023], ["O", 0.0393, 0.994, 0.2292], ["Zr", 0.3029, 0.5992, 0.9717], ["O", 0.4259, 0.8384, 0.2698], ["O", 0.7681, 0.2414, 0.6549], ["O", 0.7759, 0.7758, 0.5489], ["O", 0.3915, 0.9746, 0.7231], ["O", 0.3123, 0.9915, 0.4763], ["Zr", 0.5731, 0.6046, 0.8074], ["Sc", 0.8706, 0.9613, 0.183], ["Zr", 0.1311, 0.1584, 0.2108], ["Sc", 0.3566, 0.1129, 0.6032], ["O", 0.3657, 0.6746, 0.1296], ["Sc", 0.8347, 0.1906, 0.4911], ["O", 0.618, 0.9776, 0.2638], ["O", 0.5934, 0.1773, 0.8024], ["O", 0.5093, 0.4287, 0.7942], ["O", 0.1937, 0.4591, 0.85], ["Sc", 0.4394, 0.8207, 0.5683], ["O", 0.8587, 0.1451, 0.8729], ["Zr", 0.9248, 0.8546, 0.6362], ["O", 0.7975, 0.0165, 0.5858]]}, "structure_after_r2scan": {"lattice_angstrom": [[11.037, 0.042, -0.33], [0.042, 10.846, -0.291], [-0.33, -0.291, 11.156]], "sites_fractional": [["O", 0.5114, 0.2418, 0.5409], ["Zr", 0.4427, 0.6573, 0.2915], ["O", 0.107, 0.1943, 0.8505], ["O", 0.6018, 0.685, 0.1958], ["Zr", 0.8077, 0.7985, 0.9405], ["Zr", 0.1121, 0.3379, 0.9897], ["O", 0.392, 0.428, 0.0115], ["Zr", 0.1591, 0.6408, 0.4372], ["O", 0.2778, 0.7814, 0.4938], ["O", 0.2015, 0.6815, 0.8091], ["Sc", 0.9029, 0.4222, 0.3339], ["O", 0.0382, 0.6921, 0.584], ["O", 0.1683, 0.4911, 0.5571], ["O", 0.8013, 0.0721, 0.3636], ["O", 0.1851, 0.9618, 0.9496], ["Sc", 0.0872, 0.8007, 0.8891], ["Sc", 0.5612, 0.8561, 0.1441], ["Zr", 0.6716, 0.6243, 0.5292], ["O", 0.161, 0.7269, 0.0325], ["Zr", 0.8427, 0.5025, 0.841], ["O", 0.0274, 0.2571, 0.5645], ["O", 0.7277, 0.9053, 0.8216], ["Zr", 0.5079, 0.3098, 0.9277], ["Sc", 0.0721, 0.645, 0.1644], ["O", 0.7351, 0.8509, 0.0954], ["O", 0.3096, 0.3149, 0.346], ["O", 0.2808, 0.566, 0.3321], ["O", 0.7691, 0.5694, 0.3791], ["O", 0.8993, 0.6654, 0.1038], ["Zr", 0.6204, 0.3462, 0.6589], ["O", 0.9672, 0.4413, 0.7264], ["O", 0.9438, 0.677, 0.8363], ["Sc", 0.1782, 0.3, 0.4665], ["O", 0.5385, 0.7068, 0.6582], ["O", 0.2706, 0.2396, 0.6283], ["O", 0.1578, 0.7831, 0.2752], ["O", 0.4832, 0.4736, 0.2663], ["O", 0.7945, 0.1122, 0.1277], ["O", 0.6245, 0.2581, 0.0576], ["Zr", 0.0906, 0.5699, 0.7063], ["Zr", 0.78, 0.6739, 0.2334], ["Sc", 0.2749, 0.8505, 0.1331], ["Sc", 0.4812, 0.3501, 0.3973], ["O", 0.5596, 0.7489, 0.4366], ["O", 0.4277, 0.917, 0.0305], ["O", 0.5361, 0.2046, 0.2929], ["Zr", 0.8065, 0.268, 0.0131], ["O", 0.2262, 0.2637, 0.1134], ["Zr", 0.708, 0.0624, 0.7265], ["Zr", 0.1889, 0.9402, 0.3923], ["O", 0.9547, 0.9028, 0.9977], ["O", 0.0511, 0.3144, 0.3155], ["O", 0.7125, 0.6366, 0.908], ["O", 0.1656, 0.4962, 0.0917], ["O", 0.821, 0.8281, 0.3255], ["O", 0.5912, 0.9791, 0.5828], ["O", 0.7141, 0.3689, 0.8765], ["Zr", 0.7058, 0.9226, 0.4462], ["Sc", 0.3146, 0.4191, 0.1934], ["O", 0.7887, 0.3076, 0.4087], ["O", 0.4324, 0.6701, 0.9008], ["O", 0.0121, 0.5841, 0.323], ["Sc", 0.4364, 0.0458, 0.3157], ["O", 0.7192, 0.5245, 0.6895], ["O", 0.9356, 0.4045, 0.972], ["O", 0.3843, 0.1754, 0.9125], ["O", 0.1667, 0.1255, 0.4047], ["Sc", 0.1271, 0.2941, 0.714], ["Zr", 0.7106, 0.2116, 0.2563], ["O", 0.0488, 0.9232, 0.4909], ["O", 0.8113, 0.3594, 0.1852], ["O", 0.0116, 0.9286, 0.7676], ["O", 0.5675, 0.4691, 0.5194], ["O", 0.2711, 0.0247, 0.2253], ["Zr", 0.3488, 0.0023, 0.894], ["O", 0.0057, 0.1919, 0.0581], ["Zr", 0.0018, 0.0604, 0.9145], ["O", 0.0363, 0.0032, 0.2378], ["Zr", 0.2897, 0.5864, 0.9614], ["O", 0.4138, 0.8488, 0.2606], ["O", 0.7619, 0.2292, 0.6483], ["O", 0.7832, 0.7775, 0.5562], ["O", 0.3851, 0.9615, 0.722], ["O", 0.37, 0.0039, 0.4727], ["Zr", 0.5578, 0.61, 0.8015], ["Sc", 0.8657, 0.9661, 0.2075], ["Zr", 0.1265, 0.1624, 0.2269], ["Sc", 0.4131, 0.1261, 0.6261], ["O", 0.3567, 0.6619, 0.1277], ["Sc", 0.8715, 0.1819, 0.5145], ["O", 0.6044, 0.9691, 0.2907], ["O", 0.5649, 0.1813, 0.7627], ["O", 0.5008, 0.4315, 0.7793], ["O", 0.1802, 0.4404, 0.846], ["Sc", 0.4409, 0.8459, 0.5749], ["O", 0.837, 0.1315, 0.8706], ["Zr", 0.9497, 0.8569, 0.6077], ["O", 0.8278, 0.0095, 0.5871]]}, "run_times": ["r²SCAN and HSE06 on the channel's crystal in our DFT code (8 atoms): 52 s on 16 vCPUs (AMD EPYC).", "melt, quench and vibrations of the glass with PET-MAD, 6 runs (98 atoms): 1,811 to 2,428 s each on 4 vCPUs (AMD EPYC).", "r²SCAN relaxation of the glass in our DFT code, 6 runs (98 atoms): 125 to 551 s each on 16 vCPUs (AMD EPYC, Intel Xeon).", "levels of the glass in our DFT code, once with HSE06 and twice with dielectric-dependent PBE0, 6 runs (98 atoms): 196 to 336 s each on 16 vCPUs (AMD EPYC, Intel Xeon).", "melt and quench of the insulator on the channel with PET-MAD, 10 runs (254 atoms): 724 to 1,426 s each on 16 vCPUs (AMD EPYC, Intel Xeon).", "r²SCAN relaxation of the stack in our DFT code, 10 runs (254 atoms): 342 to 1,064 s each on 16 vCPUs (AMD EPYC, Intel Xeon)."]}